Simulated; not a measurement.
{"formula": "Sr3LaMn2Ti2O12", "space_group": "P1", "property": "orbital make-up of the electronic states", "method": {"name": "r²SCAN+U (U = 1.7 eV on Mn and 1.4 eV on Ti), with Löwdin's projections of the states", "program": "our DFT code", "known_error": "In our tests on eleven compounds of Cr to Ni, VASP's U, which acts on other orbitals than our DFT code's, gave the d states 1 to 9 points more of the valence edge, in one made the lowest empty state another band's, and moved the d states' centre up by up to 0.4 eV and the anion's p down by up to 0.6 in the five where those were compared, while another choice of orbitals often changes a share by 10 to 60% of itself."}, "notes": ["Our DFT code projects the states on free atoms' orbitals, made orthogonal by Löwdin's method, and our own script averages over energy, so counts and shares are approximate.", "A shell's centre is the mean energy of the middle 80% of its filled states, over all its element's atoms, and its marks are the means around their 10% and 90% points. Its count includes its share of the bonds, so a formally empty shell has one too.", "What a shell has below the lowest energy that is counted, as in the 2s bands of N, O and F, is left out, so its count can be short.", "Energies are from the valence-band top, and states are counted down to −12 eV. A shell may have gaps between its marks, so its centre is a mean and needn't be a level. Weight in a distant band can pull a mark far out, and the centre too.", "The U lowers the filled states of the shell that it acts on and raises the empty ones, so these figures depend on its size.", "The shares of the highest filled and the lowest empty state are means over any states that are degenerate with them. Those within 0.3 eV can differ, since a flatter band nearby can outweigh that state.", "The rest of the states lies in shells that aren't named, such as most elements' outer s, or in no orbital, as between the atoms. Most metals' empty p shells aren't projected on, so their neighbours' counts and shares take in part of that weight.", "The empty d shell of Sr is projected on for the shares, and not for the counts.", "The d shells of Sr and La are wide enough to take in part of the neighbours' states, so their weight in the filled states can be too high.", "The f shell of La is empty in the free atom, so its count is mixed in from other states, and its weight in the filled states depends much on the projection.", "The remaining notes are on the crystal's structure and ground state.", "In our tests on oxides, the gap in r²SCAN with a U missed measured ones by 0.5 eV on average, and was about as often too wide as too narrow.", "r²SCAN+U can choose the wrong magnetic order, or give one to a crystal that really has none."], "caution": "The crystal's structure or ground state is in some doubt; see the notes after the results.", "structure": {"cell": {"a": 5.432, "b": 5.53, "c": 9.45, "alpha": 74.76, "beta": 73.45, "gamma": 60.73}, "sites": [["Sr", "1a", 0, 0, 0], ["Sr", "1a", 0.2491, 0.2543, 0.2511], ["Sr", "1a", 0.7498, 0.7519, 0.7455], ["La", "1a", 0.4994, 0.5058, 0.4966], ["Mn", "1a", 0.1235, 0.1271, 0.6229], ["Mn", "1a", 0.8724, 0.8827, 0.3745], ["Ti", "1a", 0.3743, 0.3755, 0.871], ["Ti", "1a", 0.6243, 0.6287, 0.1221], ["O", "1a", 0.014, 0.5139, 0.014], ["O", "1a", 0.0572, 0.9756, 0.4846], ["O", "1a", 0.2043, 0.2622, 0.7608], ["O", "1a", 0.2313, 0.7418, 0.2407], ["O", "1a", 0.2707, 0.7248, 0.7478], ["O", "1a", 0.5017, 0.9928, 0.9986], ["O", "1a", 0.5138, 0.0403, 0.5105], ["O", "1a", 0.5438, 0.477, 0.9903], ["O", "1a", 0.7013, 0.7793, 0.2677], ["O", "1a", 0.7381, 0.23, 0.7297], ["O", "1a", 0.749, 0.2656, 0.2568], ["O", "1a", 0.9784, 0.5251, 0.4941]], "relaxed_in": "r²SCAN+U (U = 1.7 eV on Mn and 1.4 eV on Ti)", "starting_structure": "a calculated one from the Materials Project"}, "values": {"filled_shells": {"La 5d": {"electrons_per_atom": 1.1, "centre_eV": -3.55, "lower_mark_eV": -5.6, "upper_mark_eV": -1.7}, "La 4f": {"electrons_per_atom": 0.2, "centre_eV": -2.56, "lower_mark_eV": -4.9, "upper_mark_eV": -1.4}, "Mn 3d": {"electrons_per_atom": 4.8, "centre_eV": -4.27, "lower_mark_eV": -5.9, "upper_mark_eV": -1.3}, "Ti 3d": {"electrons_per_atom": 1.9, "centre_eV": -4.18, "lower_mark_eV": -5.3, "upper_mark_eV": -2.4}, "O 2p": {"electrons_per_atom": 5.0, "centre_eV": -3.14, "lower_mark_eV": -5.3, "upper_mark_eV": -1.4}}, "shares_within_0.3_eV_of_the_valence_band_top_percent": {"Mn 3d": 47, "O 2p": 42, "Ti 3d": 4, "the rest": 7}, "shares_within_0.3_eV_of_the_conduction_band_bottom_percent": {"Mn 3d": 55, "O 2p": 30, "Ti 3d": 6, "the rest": 8}, "shares_of_the_highest_filled_state_percent": {"Mn 3d": 47, "O 2p": 42, "Ti 3d": 3, "the rest": 7}, "shares_of_the_lowest_empty_state_percent": {"Mn 3d": 56, "O 2p": 26, "Ti 3d": 8, "the rest": 9}}, "ground_state": {"method": "r²SCAN+U", "program": "our DFT code", "energy_above_hull_meV_per_atom": 10, "magnetic_order": "antiferromagnetic"}, "notes_on_the_results": {"notes": ["The remaining notes are on the crystal's structure and ground state.", "The crystal's relaxation began in space group Cm with 20 atoms in the primitive cell, and didn't keep that symmetry.", "The pattern of the opposed spins is in doubt, since the order that was lowest in rougher runs seems to lack a change of structure by which the ground state gained.", "The electrons with a U may settle in several states, and this is the lowest that a search found in this cell."]}, "run_times": {"this_property": ["Our DFT code, r²SCAN+U single point with density of states, 2 runs (40 atoms, 45 k-points, 462-point k-mesh for the density of states, spin-polarised): 16 to 17 min each on 16 vCPUs (AMD EPYC).", "Of these, the runs added for the analysis of the shells (methods run: r²SCAN+U) used 4.6 vCPU-hours.", "Of these, the runs added for the analysis of the band edges (methods run: r²SCAN+U) used 4.3 vCPU-hours.", "A calculation may also rest on runs that weren't added for it."]}}